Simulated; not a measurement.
{"formula": "NiTiO3", "space_group": "R-3", "property": "the optical frequencies, with the atoms that move in each", "method": {"name": "lattice dynamics at Γ, starting from the crystal as relaxed in PBE+D3", "program": "our DFT code", "run_in": "PBE+D3", "as_run": ["Our DFT code calculated the vibrations at Γ by perturbation theory in PBE+D3, for the relaxed crystal, in its magnetic order."], "in_general": "The harmonic frequencies at the zone centre of the primitive cell are calculated in the ground state's own method and magnetic order, for a metal or an insulator. They leave out the longitudinal shift, anharmonicity and the rest of the zone, so they can't show that a crystal is stable. Against 15 or more crystals' measurements, r²SCAN's and HSE06's highest frequency was typically 2 or 3% off, more if soft. Our DFT code gives the force constants, or VASP the forces on displaced atoms, from which our own scripts take them. The scripts impose the crystal's symmetry and the acoustic sum rule, and find the modes."}, "notes": ["Our DFT code calculated the vibrations at Γ by perturbation theory in PBE+D3, for the relaxed crystal, in its magnetic order."], "caution": "Some of these results are doubtful; see the notes after them.", "structure": {"cell": {"a": 5.038, "c": 13.693}, "sites": [["Ni", "6c", 0, 0, 0.1508], ["Ti", "6c", 0, 0, 0.3564], ["O", "18f", 0.0124, 0.6978, 0.2525]], "relaxed_in": "PBE+D3", "starting_structure": "a measured one from the Crystallography Open Database"}, "values": {"lowest_optical_vibration_at_Γ_in_cm⁻¹": 189, "highest_vibration_at_Γ_without_the_longitudinal_shift_in_cm⁻¹": 658}, "notes_on_the_results": {"notes": ["Optical vibrations at Γ in cm⁻¹, each with the element that has the largest share of its kinetic energy: 189 (82% Ni), 223 (81% Ti), 225 (×2, 49% Ti), 225 (×2, 86% Ni), 262 (52% Ni), 277 (×2, 94% O), 296 (×2, 77% O), 324 (×2, 52% Ti), 343 (50% O), 379 (99% O), 406 (×2, 94% O), 437 (×2, 74% O), 451 (97% O), 461 (76% O), 523 (×2, 87% O), 585 (×2, 86% O), 638 (97% O), 658 (99% O). In a polar crystal these are the transverse frequencies.", "Each element's frequency in cm⁻¹, if one of its atoms moved in every primitive cell, all in step, with the other atoms held, as a root mean square over sites and directions: Ni 221, Ti 318 and O 438. The root mean square of all the frequencies at Γ, with the three acoustic ones as zero, is 381 cm⁻¹."], "on_the_method": {"caveats": ["D3's coefficients change steeply with this crystal's size, which may have given it a false cell, energy, modulus or magnetic order."]}}, "run_times": {"this_calculation": ["Our DFT code, PBE+D3 DFPT Γ-point phonons with their ground state (20 atoms, 108 k-points, spin-polarised): 5.9 min on 16 vCPUs (Intel Xeon)."]}}